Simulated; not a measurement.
{"formula": "La2CoCu3", "space_group": "Pmm2", "property": "magnetic ordering temperature, exchange couplings and magnons", "method": {"name": "r²SCAN linear response, with a classical Monte Carlo", "program": "The DFT code and UppASD 6.0.2"}, "notes": ["The spins are turned slightly, with all the electrons free to relax, and the energy is mapped on E = −Σ J e·e over pairs of unit vectors, so a positive J favours parallel spins.", "The Curie–Weiss temperature is much rougher than an ordering temperature, and can have the wrong sign where couplings compete.", "A coupling's neighbours are the number of such pairs that an atom of its first site has, on average.", "An element's sites are numbered as they come in the structure.", "The remaining notes are on the crystal's structure and ground state.", "r²SCAN puts the magnetic metals Cr, Fe and Co too low in energy beside many of their compounds, so one that has been made can seem unstable, most of all where that element is among its competing phases.", "r²SCAN can give a metal moments that are too large, or that the real one lacks, and can choose the wrong order."], "caution": "Some of these results are doubtful; see the notes after them.", "structure": {"cell": {"a": 3.908, "b": 4.368, "c": 7.199}, "sites": [["La", "1a", 0, 0, 0], ["La", "1b", 0, 0.5, 0.4825], ["Co", "1c", 0.5, 0, 0.3167], ["Cu", "1c", 0.5, 0, 0.6545], ["Cu", "1d", 0.5, 0.5, 0.1589], ["Cu", "1d", 0.5, 0.5, 0.8186]], "relaxed_in": "r²SCAN", "starting_structure": "a calculated one from the Alexandria database"}, "values": {"neel_temperature_K": 375, "mean_field_temperature_K": 520, "curie_weiss_temperature_K": 422, "model_keeps_the_order": true, "magnon_bandwidth_meV": 461, "fastest_magnon_speed_km_per_s": 49, "slowest_magnon_speed_km_per_s": 33, "mean_spins_with_what_they_induce_μB": {"Co": 0.94}, "chief_couplings": [{"pair": "Co–Co", "distance_Å": 3.91, "neighbours": 2, "spins": "parallel", "J_meV": 30.4}, {"pair": "Co–Co", "distance_Å": 4.37, "neighbours": 2, "spins": "parallel", "J_meV": 18.9}, {"pair": "Co–Co", "distance_Å": 5.86, "neighbours": 4, "spins": "parallel", "J_meV": 2.2}, {"pair": "Co–Co", "distance_Å": 7.82, "neighbours": 2, "spins": "parallel", "J_meV": 4.2}, {"pair": "Co–Co", "distance_Å": 8.19, "neighbours": 4, "spins": "opposed", "J_meV": -0.9}, {"pair": "Co–Co", "distance_Å": 8.42, "neighbours": 4, "spins": "opposed", "J_meV": -1.2}]}, "ground_state": {"method": "r²SCAN", "program": "dft", "energy_above_hull_meV_per_atom": 76, "magnetic_order": "antiferromagnetic"}, "notes_on_the_results": {"notes": ["In this calculation it is a metal. The moments on La1 (0.23 μB) and La2 (0.22 μB) count as induced, and not as spins. Induced moments are by Hirshfeld's partitioning.", "All of one atom's couplings add up to: Co +134 meV. In such a sum each counts as positive where it favours this order. The model fades them out between 12 and 24 Å, and each sum is of the faded ones, though the chief couplings are given whole. In the model, parallel spins lie 13 meV per spin above this order, with the structure held.", "In the model this order is stable against every small turn, so no spiral, canting or other order lies lower.", "Moments this small change their size as they turn, which the model leaves out, so the temperatures may be wrong by a factor of two or more.", "The magnons are from linear spin-wave theory without anisotropy. The higher magnons would be broadened by the electrons' spin flips. The model holds these small moments at a fixed size, so its magnons may be far off.", "The response is on a k-mesh of 360 points, with a smearing of 0.1 eV.", "A metal's distant couplings converge slowly. In our test on 142 metals of up to 16 atoms, by the force theorem, a k-mesh 1.5 times as fine, with the couplings faded out by 36 Å, changed the mean-field temperature by a median 1%. It changed those stiffnesses and magnon speeds that we would give as values by a median 3%, and one in ten by over 14%, and it reversed the order's stability against small turns in 9 of the metals."]}, "run_times": {"this_property": ["r²SCAN single point (12 atoms, 60 k-points, spin-polarised, light settings): 38 s on 4 vCPUs (Intel Xeon).", "r²SCAN single point with exchange couplings (12 atoms, 360 k-points, spin-polarised): 9.5 min on 16 vCPUs (Intel Xeon).", "UppASD, classical Heisenberg Monte Carlo temperature scan with the model's ground state and spin waves (2 spins and 476 couplings per cell, supercells of some thousands of spins): 3.7 min on 2 vCPUs (AMD EPYC).", "Together these used 2.7 vCPU-hours."]}}